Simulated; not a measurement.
{"formula": "Zn2SnO4", "space_group": "Imma", "property": "phonon spectrum", "method": {"name": "harmonic phonons by finite displacements in r²SCAN", "program": "The DFT code for the forces and phonopy 4.13 for the interpolation, with our own scripts for the force constants and sums", "known_error": "In our tests of r²SCAN on insulators without moments, the highest optical frequency at Γ, without any longitudinal shift, was typically 1.3% from the measured one (91 crystals) and the entropy at 298 K 1.2% (62), with nine in ten within about 6 and 4%, but one soft polar mode was 30% too low."}, "notes": ["The force constants are from frozen waves at 5 distinct wavevectors, on a superlattice that is at least 11 Å across.", "The LO–TO splitting is from Born charges and ε∞ found by perturbation theory with r²SCAN.", "The optical frequencies at Γ are without the shift of the longitudinal modes.", "The sums over the modes are given whether or not the crystal survives to each temperature, and leave out anharmonicity and thermal expansion.", "An instability between the calculated wavevectors could be missed, as could a weak one to a uniform strain.", "The Debye temperature is that of a Debye spectrum with the same mean frequency, and can lie far from the usual one, which rests on the sound waves.", "The dispersion's lines are in the reciprocal axes of the conventional cell, and run from Γ up to the wave that doubles the primitive cell. A point with * is interpolated, which is least sure for the lowest branches, and can make a real mode imaginary. At ζ = 0 the longitudinal modes have their shift for that direction.", "Wavevectors q are in the reciprocal axes of the conventional cell.", "The values leave out spin–orbit coupling.", "The remaining notes are on the crystal's structure and ground state.", "The gap of an oxide of Zn, Cd, In or tetravalent Sn in r²SCAN is often half the real one."], "caution": "The crystal's structure or ground state is in some doubt; see the notes after the results.", "structure": {"cell": {"a": 5.996, "b": 6.236, "c": 8.672}, "sites": [["Zn", "4c", 0.25, 0.25, 0.25], ["Zn", "4e", 0, 0.25, 0.641], ["Sn", "4a", 0, 0, 0], ["O", "8h", 0, 0.0168, 0.2348], ["O", "8i", 0.2332, 0.25, 0.0008]], "relaxed_in": "r²SCAN", "starting_structure": "a calculated one from the Materials Project"}, "values": {"has_imaginary_modes": false, "highest_frequency_cm-1": 667, "optical_frequencies_at_gamma_cm-1": [77, 100, 105, 151, 155, 155, 162, 163, 163, 168, 179, 251, 253, 273, 275, 277, 308, 317, 319, 353, 354, 371, 375, 386, 406, 439, 443, 465, 478, 481, 500, 504, 517, 539, 555, 566, 607, 633, 648], "highest_longitudinal_frequency_at_gamma_cm-1": 667, "frequencies_at_zone_boundary_cm-1": {"q = (1/2, 0, 1/2)": [68, 75, 97, 107, 115, 129, 140, 143, 163, 163, 176, 177, 180, 205, 229, 247, 257, 284, 304, 332, 335, 339, 340, 362, 377, 382, 417, 450, 453, 457, 481, 502, 503, 505, 516, 518, 563, 577, 583, 590, 640, 652], "q = (0, 1/2, 1/2)": [72, 85, 85, 95, 97, 136, 144, 149, 171, 173, 180, 189, 209, 211, 227, 233, 236, 256, 285, 297, 319, 324, 345, 355, 413, 421, 440, 441, 461, 472, 480, 486, 491, 495, 513, 529, 536, 554, 627, 627, 630, 632], "q = (0, 0, 1)": [78, 96, 106, 116, 141, 147, 147, 152, 152, 154, 177, 186, 191, 198, 214, 227, 248, 263, 284, 289, 351, 366, 366, 371, 395, 406, 418, 451, 453, 464, 471, 497, 502, 504, 522, 537, 568, 577, 601, 607, 612, 640], "q = (1/2, 1/2, 0)": [97, 97, 103, 103, 134, 134, 147, 147, 155, 155, 186, 186, 199, 199, 232, 232, 259, 259, 291, 291, 351, 351, 358, 358, 401, 401, 439, 439, 459, 459, 490, 490, 502, 502, 541, 541, 554, 554, 607, 607, 625, 625]}, "dispersion_cm-1": {"(ζ, 0, 0)": {"ζ = 0": [0, 0, 0, 77, 100, 105, 151, 155, 162, 163, 163, 163, 168, 179, 253, 266, 273, 275, 277, 308, 317, 348, 353, 371, 375, 386, 397, 406, 439, 443, 465, 478, 481, 504, 517, 539, 555, 566, 607, 619, 633, 648], "ζ = 1/2*": [70, 93, 109, 117, 121, 127, 128, 141, 148, 152, 170, 174, 177, 216, 243, 243, 252, 285, 306, 326, 327, 343, 360, 369, 376, 382, 416, 436, 454, 459, 466, 491, 497, 523, 524, 526, 561, 566, 592, 616, 617, 644], "ζ = 1": [78, 96, 106, 116, 141, 147, 147, 152, 152, 154, 177, 186, 191, 198, 214, 227, 248, 263, 284, 289, 351, 366, 366, 371, 395, 406, 418, 451, 453, 464, 471, 497, 502, 504, 522, 537, 568, 577, 601, 607, 612, 640]}, "(0, ζ, 0)": {"ζ = 0": [0, 0, 0, 77, 100, 105, 151, 155, 155, 162, 163, 163, 168, 179, 251, 253, 273, 275, 278, 308, 317, 319, 353, 354, 371, 386, 406, 439, 443, 455, 478, 481, 500, 504, 517, 539, 555, 556, 607, 619, 633, 648], "ζ = 1/2*": [68, 87, 96, 101, 113, 139, 144, 146, 160, 164, 174, 178, 207, 215, 224, 239, 242, 261, 286, 300, 305, 339, 349, 362, 401, 416, 439, 445, 464, 466, 475, 485, 491, 497, 509, 528, 561, 570, 609, 620, 627, 633], "ζ = 1": [78, 96, 106, 116, 141, 147, 147, 152, 152, 154, 177, 186, 191, 198, 214, 227, 248, 263, 284, 289, 351, 366, 366, 371, 395, 406, 418, 451, 453, 464, 471, 497, 502, 504, 522, 537, 568, 577, 601, 607, 612, 640]}, "(0, 0, ζ)": {"ζ = 0": [0, 0, 0, 77, 100, 105, 151, 155, 158, 162, 163, 165, 168, 179, 251, 253, 275, 277, 286, 308, 319, 328, 353, 354, 375, 386, 406, 439, 443, 456, 465, 481, 482, 500, 504, 517, 539, 566, 607, 612, 648, 667], "ζ = 1/2*": [56, 70, 83, 108, 116, 117, 139, 151, 160, 164, 164, 171, 171, 188, 240, 250, 260, 273, 284, 309, 335, 337, 360, 361, 383, 400, 408, 446, 458, 458, 478, 486, 489, 506, 511, 518, 551, 562, 602, 609, 644, 654], "ζ = 1": [78, 96, 106, 116, 141, 147, 147, 152, 152, 154, 177, 186, 191, 198, 214, 227, 248, 263, 284, 289, 351, 366, 366, 371, 395, 406, 418, 451, 453, 464, 471, 497, 502, 504, 522, 537, 568, 577, 601, 607, 612, 640]}}, "density_of_states": {"bin_width_cm-1": 40, "percent_of_modes": [0, 2, 9, 11, 9, 5, 6, 6, 6, 6, 4, 8, 10, 5, 3, 7, 1]}, "mean_frequency_cm-1": 337, "mean_frequency_by_element_cm-1": {"Zn": 179, "Sn": 212, "O": 447}, "debye_temperature_of_the_mean_frequency_K": 646, "widest_gap_cm-1": 0, "zero_point_energy_meV_per_atom": 62.6, "vibrational_free_energy_meV_per_atom": {"50 K": 62, "100 K": 61, "200 K": 52, "298 K": 35, "600 K": -54, "1000 K": -227}, "vibrational_entropy_J_per_K_mol_atoms": {"50 K": 1.2, "100 K": 4.8, "200 K": 13.0, "298 K": 20.0, "600 K": 35.3, "1000 K": 47.5}, "isochoric_heat_capacity_J_per_K_mol_atoms": {"50 K": 2.9, "100 K": 8.0, "200 K": 15.6, "298 K": 19.6, "600 K": 23.3, "1000 K": 24.3}, "isochoric_specific_heat_at_298_K_J_per_g_K": 0.437, "mean_on_site_force_constant_N_per_m": {"Zn": 149, "Sn": 437, "O": 203}, "rms_displacement_along_one_axis_at_298_K_Å": {"Zn": 0.079, "Sn": 0.061, "O": 0.074}, "rms_displacement_along_one_axis_at_0_K_Å": {"Zn": 0.041, "Sn": 0.031, "O": 0.053}, "rms_displacement_by_axis_at_298_K_Å": {"Zn": {"a": 0.079, "b": 0.077, "c": 0.08}, "Sn": {"a": 0.068, "b": 0.053, "c": 0.061}, "O": {"a": 0.076, "b": 0.071, "c": 0.074}}}, "measured": ["Measured on Zn2SnO4 (inverse spinel, Fd-3m): highest zone-centre phonon 667 cm⁻¹ (ceramic, 300 K, Raman spectroscopy)."], "ground_state": {"method": "r²SCAN", "program": "dft", "energy_above_hull_meV_per_atom": 19, "magnetic_order": "none"}, "notes_on_the_results": {"notes": ["The zone's boundary is listed only where a wave doubles the cell. The softest mode there has 50% of its kinetic energy on Sn, 34% on Zn and 16% on O. Zn moves furthest.", "The spectrum has no gap wider than 6 cm⁻¹.", "The remaining notes are on the crystal's structure and ground state.", "Learned potentials relaxed some other structures of this formula and put them higher, and DFT didn't calculate them, so one may still be lower."]}, "run_times": {"this_property": ["r²SCAN single point (14 atoms, 192 k-points): 19 s on 4 vCPUs (AMD EPYC).", "r²SCAN single point, 64 runs: from 9 s (14 atoms, 192 k-points) to 40 s (28 atoms, 96 k-points) on 16 vCPUs, summing to 22 min.", "r²SCAN DFPT permittivity and Born charges with their ground state (14 atoms, 5×5×5 k-mesh, further k-points of its own for the field's response): 3.1 min on 4 vCPUs (Intel Xeon 6975P-C).", "phonopy, phonon spectrum and thermal properties from given force constants (14 atoms): 15 s on 4 vCPUs (Intel Xeon).", "phonopy, phonon density of states from given force constants (14 atoms): 5 s on 4 vCPUs (Intel Xeon).", "phonopy, phonon dispersion from given force constants (14 atoms): 1 s on 4 vCPUs (Intel Xeon).", "Together these used 6.2 vCPU-hours."]}}